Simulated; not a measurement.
{"formula": "ScMg2Zr2", "space_group": "I4/mmm", "property": "plasma frequency and Fermi velocity", "method": {"name": "r²SCAN", "program": "The DFT code and BoltzTraP2 26.3.1", "known_error": "In our tests on 28 metals, its plasma frequencies missed the measured ones by 13% in the median and were mostly too high, most of all in the magnets Fe and FeSn, at 1.7 and 2.6 times the measured."}, "notes": ["BoltzTraP2 interpolated the bands from 3139 irreducible k-points. The sums over the Fermi surface are at 300 K, without spin–orbit coupling. The plasma frequency is Drude's, unscreened. All electrons are taken to have one mean free path λ, which isn't calculated. Correlations that make electrons heavier are left out."], "structure": {"cell": {"a": 3.195, "c": 22.354}, "sites": [["Sc", "2a", 0, 0, 0], ["Mg", "4e", 0, 0, 0.2021], ["Zr", "4e", 0, 0, 0.3984]], "relaxed_in": "r²SCAN", "starting_structure": "a calculated one from the Alexandria database"}, "values": {"plasma_frequency_eV": 3.03, "rms_fermi_velocity_1e5_m_per_s": 2.91, "resistivity_times_mean_free_path_1e-16_ohm_m2": 17.8, "lowest_plasma_frequency_eV": 1.54, "highest_plasma_frequency_eV": 3.54, "resistivity_times_mean_free_path_along_best_axis_1e-16_ohm_m2": 12.8, "resistivity_times_mean_free_path_along_worst_axis_1e-16_ohm_m2": 85.5}, "ground_state": {"method": "r²SCAN", "program": "dft", "energy_above_hull_meV_per_atom": 59, "magnetic_order": "none"}, "notes_on_the_results": {"notes": ["The plasma frequency is 3.54 eV in the ab plane and 1.54 along c, with a root mean square of 3.03. On their own k-mesh, these sums have 0.95 states per eV and atom at the Fermi level.", "The resistivity times λ is 12.8 × 10⁻¹⁶ Ω m² in the ab plane and 85.5 along c, with a harmonic mean of 17.8."]}, "run_times": {"this_property": ["r²SCAN single point with band energies, 6 runs (5 atoms, 400 k-points): from 9 s (bands at 72 k-points) to 21 s (bands at 198 k-points) on 4 vCPUs (AMD EPYC), summing to 95 s.", "r²SCAN single point with band energies, 3 runs (5 atoms, 400 k-points): from 6 s (bands at 456 k-points) to 21 s (bands at 3,139 k-points) on 16 vCPUs (AMD EPYC), summing to 40 s.", "BoltzTraP2, band interpolation and Boltzmann transport, 5 runs (5 atoms): from 3 s (4 bands, 72 irreducible k-points) to 72 s (5 bands, 3,139 irreducible k-points) on 4 vCPUs (AMD EPYC), summing to 95 s.", "Together these used 23 vCPU-minutes."]}}